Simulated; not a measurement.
{"conductor": "NiAl (CsCl type)", "space_group": "Pm-3m (221)", "shape": "a free-standing (110) film", "atoms_in_the_bare_cut's_repeat": "Al4Ni4", "nominal_thickness_nm_at_r²SCAN's_lattice": 0.81, "series": ["The (110) films of NiAl (CsCl type)"], "about": "The ballistic conductance counts the channels that are open along the current, with the atoms at rest. It's the most that this perfect periodic structure could pass, with ideal contacts, and isn't a resistivity: a real line conducts far less once it's longer than a mean free path, and roughness can scatter its surface's states most.", "method": "Plane-wave PAW DFT in VASP, in r²SCAN, PBEsol and RPBE, at 450 eV, with the datasets Al and Ni, about 15 Å of vacuum and no dipole correction. The structure is r²SCAN's, and in PBEsol and RPBE it's scaled evenly to that method's own bulk volume, without being relaxed again. The self-consistent run, which gives the work function, has a Gaussian smearing of 0.06 eV, and k-points that span 60 Å or more. In its fixed potential we took the bands and their slopes at 1496 k-points in r²SCAN, on a mesh that is 3 times as fine near the Fermi level. Our own script then continued each level linearly across its cell of that mesh, found the chemical potential at 300 K, and averaged the number of open channels over the electrons' energies. The bulk's values are calculated likewise, along the same direction. The nominal thickness is that of a layer that holds the conductor's atoms at the bulk's mean volume for an atom. The excess energy is at 0 K, over as much of the bulk crystal as its atoms make. 1 fΩ m² is 10⁻¹⁵ Ω m², and one quantum is 77.5 µS.", "structure_found_by": "It's a flat cut through the crystal. It keeps r²SCAN's bulk lattice along its plane, in the shortest repeat. PBEsol relaxed all its atoms, both as cut and from a shaken start with no symmetry. The shaken one ended no lower, to within 5 meV, so r²SCAN then relaxed the other. Longer repeats and other packings weren't searched, so it needn't be the lowest form, and a real film might reconstruct or break up. r²SCAN's relaxation has 0.1 eV of smearing, and k-points that span 40 Å or more. With those it also tried a start with parallel moments and one with mixed signs. No moment of 0.1 μB stayed that lowers the cell by 3 meV, so the final runs start with no spin.", "tests": "Our sums gave free electrons' exact conductance within 1% in one, two and three dimensions, but they can miscount at a node or a small gap, usually upwards, unless the mesh there is very fine. Several metals' bulk conductances are within about 1% of those that a second code, our DFT code, gave by another method, and CoSi's and CuAl2's within 3%. A finer mesh moved most tested bulks' by at most about 1%. In seven films, of Cu, Ru, Mo, NiAl, MoP, CoSi and NbAs, a cutoff of 600 eV, 5 Å more vacuum, denser k-points or a finer mesh for the bands moved r²SCAN's conductance by at most 1.1%, its excess energy by 0.4% and its work function by 0.03 eV (0.7%). ", "lab_check": "The conductance hasn't been checked against measurements. The work functions missed our check, on 24 clean faces of ten elements, in films of 1.5 nm or more, against Derry, Kern and Worth's recommended values (as arXiv:1902.07811 quotes them). On average r²SCAN's were 0.28 eV (5.9%) off, PBEsol's 0.20 eV (4.2%) and RPBE's 0.41 eV (8.7%), mostly too low, where our mark was 5%. Their changes between faces were 38 to 43% off, against a mark of 35%, though about 89% had the right sign.", "results": {"r²SCAN": {"ballistic_conductance_along": {"[001]": {"in_quanta_of_2e2_over_h_per_nm_of_width": 10.5, "per_area_of_the_cross_section_per_fOhm_m2": 1.0, "the_bulk's_per_fOhm_m2": 0.988, "over_the_bulk's": 1.02, "quanta_with_the_chemical_potential_shifted_by_eV": {"-0.2": 10.9, "-0.1": 10.6, "+0.1": 10.2, "+0.2": 9.86}, "conductivity_over_the_bulk's_if_all_states_had_one_lifetime": 0.818}, "[1-10]": {"in_quanta_of_2e2_over_h_per_nm_of_width": 10.9, "per_area_of_the_cross_section_per_fOhm_m2": 1.04, "the_bulk's_per_fOhm_m2": 1.03, "over_the_bulk's": 1.02, "quanta_with_the_chemical_potential_shifted_by_eV": {"-0.2": 8.7, "-0.1": 9.82, "+0.1": 11.6, "+0.2": 11.7}, "conductivity_over_the_bulk's_if_all_states_had_one_lifetime": 0.869}}, "density_of_states_at_the_chemical_potential_per_eV_and_atom_of_the_conductor": 0.495, "the_bulk's_density_of_states": 0.391, "work_function_eV": 4.82, "excess_energy_eV_per_atom": 0.322, "excess_energy_per_nominal_surface_J_m2": 1.78}, "PBEsol": {"lengths_scaled_by": 1.0003, "ballistic_conductance_along": {"[001]": {"in_quanta_of_2e2_over_h_per_nm_of_width": 10.6, "per_area_of_the_cross_section_per_fOhm_m2": 1.02, "the_bulk's_per_fOhm_m2": 0.995, "over_the_bulk's": 1.02, "quanta_with_the_chemical_potential_shifted_by_eV": {"-0.2": 11.0, "-0.1": 10.8, "+0.1": 10.3, "+0.2": 9.97}, "conductivity_over_the_bulk's_if_all_states_had_one_lifetime": 0.825}, "[1-10]": {"in_quanta_of_2e2_over_h_per_nm_of_width": 11.3, "per_area_of_the_cross_section_per_fOhm_m2": 1.08, "the_bulk's_per_fOhm_m2": 1.03, "over_the_bulk's": 1.05, "quanta_with_the_chemical_potential_shifted_by_eV": {"-0.2": 8.92, "-0.1": 10.3, "+0.1": 11.9, "+0.2": 11.9}, "conductivity_over_the_bulk's_if_all_states_had_one_lifetime": 0.91}}, "density_of_states_at_the_chemical_potential_per_eV_and_atom_of_the_conductor": 0.502, "the_bulk's_density_of_states": 0.401, "work_function_eV": 4.81, "excess_energy_eV_per_atom": 0.327, "excess_energy_per_nominal_surface_J_m2": 1.81}, "RPBE": {"lengths_scaled_by": 1.0186, "ballistic_conductance_along": {"[001]": {"in_quanta_of_2e2_over_h_per_nm_of_width": 10.4, "per_area_of_the_cross_section_per_fOhm_m2": 0.976, "the_bulk's_per_fOhm_m2": 0.966, "over_the_bulk's": 1.01, "quanta_with_the_chemical_potential_shifted_by_eV": {"-0.2": 10.7, "-0.1": 10.6, "+0.1": 10.0, "+0.2": 9.81}, "conductivity_over_the_bulk's_if_all_states_had_one_lifetime": 0.814}, "[1-10]": {"in_quanta_of_2e2_over_h_per_nm_of_width": 11.4, "per_area_of_the_cross_section_per_fOhm_m2": 1.07, "the_bulk's_per_fOhm_m2": 0.997, "over_the_bulk's": 1.07, "quanta_with_the_chemical_potential_shifted_by_eV": {"-0.2": 8.87, "-0.1": 10.3, "+0.1": 11.8, "+0.2": 11.8}, "conductivity_over_the_bulk's_if_all_states_had_one_lifetime": 0.941}}, "density_of_states_at_the_chemical_potential_per_eV_and_atom_of_the_conductor": 0.53, "the_bulk's_density_of_states": 0.425, "work_function_eV": 4.62, "excess_energy_eV_per_atom": 0.269, "excess_energy_per_nominal_surface_J_m2": 1.43}}, "agreement_on_the_conductance_per_area": {"[001]": {"range_across_methods_as_percent_of_their_mean": 4, "it_is": "within 3% of the bulk's in at least one method"}, "[1-10]": {"range_across_methods_as_percent_of_their_mean": 3, "it_is": "within 3% of the bulk's in at least one method"}}, "inside_the_film": {"about": "In r²SCAN. The shares of the conductance along [001] weigh each state by its projections on the atoms' spheres, which favour d orbitals.", "layers": 4, "spacings_of_the_top_layers_in_the_bulk_and_here_A": [[2.023, 2.017], [2.023, 2.006], [2.023, 2.017]], "percent_of_the_conductance_by_layer_from_the_top": [["AlNi", 26.1], ["AlNi", 23.9], ["AlNi", 23.9], ["AlNi", 26.1]]}, "structure_in_r²SCAN": {"repeat_A": [[2.8616, 0.0, 0.0], [0.0, 4.0469, 0.0]], "currents'_directions": {"[001]": [1.0, 0.0, 0.0], "[1-10]": [0.0, 1.0, 0.0]}, "atoms_A": [["Al", 1.431, 0.0, 7.446], ["Ni", 0.0, 2.023, 7.613], ["Al", 1.431, 2.023, 9.524], ["Ni", 0.0, 0.0, 9.57], ["Al", 1.431, 0.0, 11.576], ["Ni", 0.0, 2.023, 11.53], ["Al", 1.431, 2.023, 13.654], ["Ni", 0.0, 0.0, 13.487]]}, "run_times": ["r²SCAN relaxation of a bulk crystal, in VASP, 2 runs (2 atoms): 11 to 27 s each on 16 vCPUs (AMD EPYC).", "r²SCAN bands of a bulk crystal, in VASP (2 atoms): 209 s on 16 vCPUs (AMD EPYC).", "PBEsol relaxation of a bulk crystal, in VASP, 2 runs (2 atoms): 7 to 8 s each on 16 vCPUs (AMD EPYC).", "PBEsol bands of a bulk crystal, in VASP (2 atoms): 84 s on 16 vCPUs (AMD EPYC).", "RPBE relaxation of a bulk crystal, in VASP, 2 runs (2 atoms): 8 to 10 s each on 16 vCPUs (AMD EPYC).", "RPBE bands of a bulk crystal, in VASP (2 atoms): 85 s on 16 vCPUs (AMD EPYC).", "PBEsol relaxation of a film, in VASP, 2 runs (8 atoms): 61 to 154 s each on 16 vCPUs (AMD EPYC, Intel Xeon).", "r²SCAN relaxation of a film, in VASP (8 atoms): 150 s on 16 vCPUs (AMD EPYC).", "r²SCAN single point of a film, in VASP, 2 runs (8 atoms): 258 to 350 s each on 16 vCPUs (AMD EPYC, Intel Xeon).", "r²SCAN bands of a film, in VASP (8 atoms): 2,332 s on 16 vCPUs (Intel Xeon).", "r²SCAN single point of a bulk crystal, in VASP (2 atoms): 75 s on 16 vCPUs (AMD EPYC).", "PBEsol bands of a film, in VASP (8 atoms): 1,702 s on 16 vCPUs (AMD EPYC).", "PBEsol single point of a bulk crystal, in VASP (2 atoms): 38 s on 16 vCPUs (AMD EPYC).", "RPBE bands of a film, in VASP (8 atoms): 1,593 s on 16 vCPUs (AMD EPYC).", "RPBE single point of a bulk crystal, in VASP (2 atoms): 42 s on 16 vCPUs (AMD EPYC)."]}